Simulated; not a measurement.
{"formula": "SrAsP2", "space_group": "C2/m", "property": "plasma frequency and Fermi velocity", "method": {"name": "r²SCAN", "program": "The DFT code and BoltzTraP2 26.3.1", "known_error": "In our tests on 28 metals, its plasma frequencies missed the measured ones by 13% in the median and were mostly too high, most of all in the magnets Fe and FeSn, at 1.7 and 2.6 times the measured."}, "notes": ["BoltzTraP2 interpolated the bands from 13704 irreducible k-points. The sums over the Fermi surface are at 300 K, without spin–orbit coupling. The plasma frequency is Drude's, unscreened. All electrons are taken to have one mean free path λ, which isn't calculated. Correlations that make electrons heavier are left out."], "caution": "Some of these results are doubtful; see the notes after them.", "values": {"plasma_frequency_eV": 0.43, "rms_fermi_velocity_1e5_m_per_s": 2.82, "resistivity_times_mean_free_path_1e-16_ohm_m2": 861, "lowest_plasma_frequency_eV": 0.31, "highest_plasma_frequency_eV": 0.52, "resistivity_times_mean_free_path_along_best_axis_1e-16_ohm_m2": 537, "resistivity_times_mean_free_path_along_worst_axis_1e-16_ohm_m2": null}, "structure": {"cell": {"a": 9.352, "b": 7.482, "c": 5.803, "beta": 113.03}, "sites": [["Sr", "4i", 0.1572, 0, 0.3424], ["As", "4i", 0.4945, 0, 0.2107], ["P", "8j", 0.1474, 0.2391, 0.8196]], "relaxed_in": "r²SCAN", "starting_structure": "a calculated one from the Open Quantum Materials Database"}, "ground_state": {"method": "r²SCAN", "program": "dft", "energy_above_hull_meV_per_atom": 35, "magnetic_order": "none"}, "notes_on_the_results": {"notes": ["The plasma frequency is 0.52 eV along b, 0.45 at 20° from [10−1] and 0.31 at 9° from [101], with a root mean square of 0.43. On their own k-mesh, these sums have 0.021 states per eV and atom at the Fermi level.", "The resistivity times λ is 537 × 10⁻¹⁶ Ω m² along b, 913 at 3° from [10−1] and 1900 at 26° from [101], with a harmonic mean of 861. A product of over 999 isn't given as a value, since it is only rough, and the k-mesh's noise can make it far too low.", "In this method it has few carriers, whose number rests on a slight overlap of the bands, so these figures are only rough.", "The remaining notes are on the crystal's structure and ground state.", "The ground state's bands, in r²SCAN, touch or overlap only slightly, and that functional can close a real gap."]}, "run_times": {"this_property": ["r²SCAN single point with band energies, 17 runs (8 atoms, 252 k-points): from 8 s (bands at 320 k-points) to 36 s (bands at 2,741 k-points) on 16 vCPUs (AMD EPYC), summing to 6.2 min.", "BoltzTraP2, band interpolation and Boltzmann transport, 4 runs (8 atoms, 2 bands): from 2 s (114 irreducible k-points) to 25 s (2,249 irreducible k-points) on 4 vCPUs (AMD EPYC), summing to 34 s.", "BoltzTraP2, band interpolation and Boltzmann transport, 2 runs (8 atoms, 2 bands): 90 s (6,354 irreducible k-points) and 15 min (13,704 irreducible k-points) on 32 vCPUs (AMD EPYC).", "Together these used 11 vCPU-hours."]}}